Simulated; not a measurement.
{"formula": "HgCd3Te4", "space_group": "I-42m", "property": "point defect", "of": {"defect": "F on Te's site"}, "method": {"name": "HSE06 supercell at one k-point, with the atoms held where r²SCAN+rVV10 left them after a search in PBEsol, and corrected for its size", "program": "VASP 6.6.1, with our DFT code for the band gap and the permittivities, and pydefect 0.10.1 for the correction", "known_error": "Twenty donors' levels were 0.13 eV from measured ones on average, but the eight deeper than 0.1 eV were 0.3 off and the worst 1.2."}, "notes": ["Charges from +1 to −1 were calculated, in a supercell of 48 atoms whose images lie 12.2 Å apart. There, at one mean-value k-point, away from Γ, VASP relaxed ten defect structures with PBEsol, and then, with r²SCAN+rVV10, the best at each charge that the defect held. A relaxation stops, often at its first step in the second functional, once it is predicted to gain under 4 meV more in the first or 8 meV in the second, and that gain is counted. One that runs out of steps may have up to 50 meV left. The size correction (after Kumagai and Oba) uses a static permittivity of 12.9.", "Only the nearest neighbours are listed, so longer bonds may be left out.", "The remaining notes are on the crystal's structure and ground state.", "Without spin–orbit coupling, a narrow gap in r²SCAN+rVV10 of a compound of Sb, Te, Hg or Tl can be too wide as well as too narrow.", "With spin–orbit coupling a gap in r²SCAN+rVV10 is usually too narrow, so it needn't be nearer the real one than the gap without."], "caution": "Some of these results are doubtful; see the notes after them.", "values": {"host_band_gap_eV": 1.15, "stable_charges": [1, -1], "transition_levels": [{"charges": "+1/-1", "above_valence_band_eV": 1.04, "below_conduction_band_eV": 0.11}]}, "structure": {"cell": {"a": 6.518, "c": 13.042}, "sites": [["Hg", "2a", 0, 0, 0], ["Cd", "2b", 0, 0, 0.5], ["Cd", "4d", 0, 0.5, 0.25], ["Te", "8i", 0.2494, 0.2494, 0.3747]], "relaxed_in": "r²SCAN+rVV10", "starting_structure": "a calculated one from the Alexandria database"}, "ground_state": {"method": "r²SCAN+rVV10", "program": "our DFT code", "energy_above_hull_meV_per_atom": 3, "magnetic_order": "none"}, "notes_on_the_results": {"notes": ["VASP then ran HSE06 on three of the defect's structures and on the perfect cell, with the atoms held. Those are the states that were stable in r²SCAN or might become so, and the hybrid hasn't tested any other charge. The valence-band top is the perfect cell's highest level, moved by r²SCAN's step from its k-point to the true top, and the gap of 1.1 eV is HSE06's by our DFT code. These values leave out spin–orbit coupling, which narrows the ground state's gap by 0.25 eV.", "As the Fermi level rises through the gap, the defect's charge goes from +1 to −1. (+1/−1) lies 1.04 eV above the valence-band top and 0.11 eV below the conduction-band bottom. It takes more than one electron at once (negative U), and there the charge 0 lies 0.10 eV higher by a hydrogen-like estimate.", "Counting from the valence-band top, the study from r²SCAN+rVV10's energies, in the same gap, has (+1/−1) at 0.75 eV.", "At a charge of +1, it has 2 Cd at 2.21 Å, where Te had 3 Cd at 2.82 Å and 1 Hg at 2.83 Å (of which 1 Hg is now 4.17 Å away and 1 Cd is now 3.97 Å away), and lies 0.9 Å off the site. At a charge of −1, it has 2 Cd at 2.21 Å and 1 Hg at 2.97 Å, where Te had 3 Cd at 2.82 Å and 1 Hg at 2.83 Å (of which 1 Cd is now 3.76 Å away), and lies 1.3 Å off the site, and one Hg atom has moved 1.8 Å towards the defect's site.", "The level (+1/−1) lies so near the conduction-band bottom that the charge −1 may not be stable.", "Another form of this crystal is 1 meV per atom lower, so this one may be unstable to a distortion that this supercell can't hold."]}, "run_times": {"this_property": ["Our DFT code, r²SCAN single point, 2 runs (8 atoms): 5 s (32 k-points) and 15 s (147 k-points) on 4 vCPUs (Intel Xeon 6975P-C).", "Our DFT code, r²SCAN single point with band energies, 3 runs (8 atoms, 75 k-points): from 7 s (bands at 4 k-points) to 22 s (bands at 61 k-points) on 4 vCPUs (AMD EPYC), summing to 49 s.", "Our DFT code, HSE06 single point (8 atoms, 75 k-points): 80 s on 16 vCPUs (Intel Xeon).", "Our DFT code, r²SCAN DFPT Γ-point phonons, permittivity and Born charges with their ground state (8 atoms, 147 k-points, further k-points of its own for the field's response): 69 s on 16 vCPUs (AMD EPYC).", "pydefect, finite-size charge corrections, 11 runs: 2 to 3 s each on 4 vCPUs, summing to 23 s.", "Its runs, timed or not, include those on the perfect crystal, and the semilocal search for the defect's structures."]}}